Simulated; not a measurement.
{"step": "SiH4* → SiH3* + H*", "covered_by": "O*, 9 in the cell, or 7.3 a nm²", "face": "tetragonal MoSi₂(112)", "about": "Part of a network of reactions for the thermal atomic layer deposition of MoSi2 on itself. The slab was cut from the crystal at rev-vdW-DF2's lattice (a = 3.215, c = 7.867 Å), and is 8.3 Å thick, with its lowest 57% of atoms held and Si outermost. In rev-vdW-DF2 it had the lowest surface energy of 19 endings of 9 low-index faces that aren't polar, each in its smallest cell, at chemical potentials midway between those of the film's equilibria with its two neighbouring solids. In rev-vdW-DF2's tests of this slab with Cl, CO and an adatom, a finer k-mesh than the energies' moved an energy of adsorption by up to 0.02 eV (1.8%), a wider cell (where the site was the same) by 0.03 eV (2.3%), and more held layers by 0.09 eV (7.4%), where the percentages are of those energies' mean size. Its outer atoms shift off their symmetric places, in patterns that lie within 0.02 eV a cell of one another. The film is taken to be this form of the crystal, though it may grow in another, or be amorphous.", "method": "Plane-wave PAW DFT in our DFT code. rev-vdW-DF2 made the structures and vibrations, from starts that learned potentials proposed, and r²SCAN+rVV10, optB88-vdW and RPBE are single points on those structures. optB88-vdW is close kin to rev-vdW-DF2, so their agreement shows little. RPBE has no dispersion, so it binds large fragments too weakly, to the slab and to each other. A star marks what is adsorbed. Energies are electronic, with no zero-point energy unless they say so. PET-MAD ran with D3 dispersion. The slab is Mo24Si60, with its lowest 48 atoms held, in a cell of 1.24 nm² by 25 Å, with a dipole correction. Its k-mesh is 2×2 shifted for structures and 3×3 for energies, which are extrapolated from a Gaussian smearing of 0.2 eV. Each energy had a search for lower electronic states. rev-vdW-DF2's also tested for a magnet, and the other methods have spin only where it found one. In a bond or a structure the slab's atoms are marked (s) and the layer's (l), and z is from the slab's highest atom under the layer alone. Atoms count as bonded within 1.22 times the sum of their covalent radii plus 0.1 Å, and hollows of different stacking aren't told apart. Wavenumbers are with the slab held still, so by the reduced mass the stretch of a bond to one of its atoms is too low, by up to about half where that atom is much the lighter. The layer is held still too, so the stretch of a heavy atom's bond to one of its light atoms can be several times too low. The layer's copies are spectators, and whatever the equation names is added to them. Every structure has that same count, which stay whole on the slab but are arranged anew, and its energy is taken against the layer alone, as its own search arranged it, which needn't be the lowest way. What is added can squeeze the spectators into the rest of a small cell, which can cost more than on a wide face at this coverage. Only a metal atom that is added, bare or in a complex, may bond to spectators, and not if one of its ligands is their like. Any other bond to one counts as another species, and so as another step. Whether such a layer would form, or last at a process's temperature, isn't tested here. Each reactant and product is at its lowest found, in a cell of its own with the whole layer. But SiH4* was sought by landing the free molecule, so a lower form may lie behind a barrier. A path may pass through such a form, and the values still count from the given one.", "the_layer_alone_in_rev-vdW-DF2": {"copies_by_their_bonds": {"O to 1 Mo and 2 Si": 5, "O to 2 Si": 4}, "it_rebuilds_the_face": "It moves atoms of the slab by up to about 1.4 Å."}, "search": "The learned potential PET-MAD began 18 scans and 40 guesses with the bonds half made, tried tops in 80 further arrangements of the spectators, and refined the lowest. DFT tried 3 of its lowest paths, and a lower one may exist. Moves between sites, of the spectators too, are taken to be faster than the step.", "known_errors": ["Against 15 barriers of small molecules on Ru, Rh, Ir and NiAl, derived from measurements (three are those of functionals that match molecular beams, one of them RPBE), the mean absolute error was 0.41 eV (46% of the mean size) in rev-vdW-DF2, 0.50 (55%) in r²SCAN+rVV10, 0.35 (39%) in optB88-vdW and 0.16 (18%) in RPBE. On average rev-vdW-DF2 put the 7 from the gas 0.56 eV (77%) too low, the 5 splittings on the surface 0.29 eV (31%) too low and the 3 recombinations 0.28 eV (22%) too high. In rev-vdW-DF2, 29 differences between them of over 0.2 eV (0.87 on average) were 58% off, and 86% had the right sign. So rev-vdW-DF2 missed our pass mark (0.2 eV and 25%, with differences under 50% off and 85% right in sign). RPBE met it. Trends between faces are barely tested. No measured case had a halogen, a precursor or a large ligand, or was on Mo or a silicide.", "That check is of clean faces. Among spectators only two values were checked, water's binding among O on Ru and CO's barrier to burning among O on Rh (with 0.44 of a layer, against the measured 0.5), and the mean absolute error was 0.18 eV (20% of the mean size) in rev-vdW-DF2, 0.33 (37%) in r²SCAN+rVV10, 0.18 (21%) in optB88-vdW and 0.27 (30%) in RPBE. These are too few for a pass.", "A lower arrangement may exist. A fragment that is no step's reactant has seldom had such a start.", "Of 161 random states and tops on covered faces, a search twice as long from another seed found one lower by over 0.1 eV for 29 (18%), by 1.12 eV at most, and only a higher one for 25. It found one for 1 of the 2 that had none.", "In 14 random cases with no spin in the narrower cells, VASP's r²SCAN+rVV10 gave the saddles' heights over their two ends within 0.008 eV of this program's on average (1.0% of their mean size), and 0.04 eV at worst."], "outcome": "The top is a saddle that was converged on DFT's forces, with a negative curvature along its mode. DFT relaxations from its two sides gave the structures before and after it. Those could stop at 0.05 eV/Å, so either may be a shelf and no true minimum.", "top_above_the_reactants_eV": {"covered": {"rev-vdW-DF2": 0.7, "r²SCAN+rVV10": 0.8, "optB88-vdW": 0.69, "RPBE": 0.74, "range": "0.11 eV, 15% of their mean size (0.11 eV without RPBE)"}, "clean": {"rev-vdW-DF2": 0.46, "r²SCAN+rVV10": 0.39, "optB88-vdW": 0.55, "RPBE": 0.6}}, "top_above_the_free_molecule_eV": {"covered": {"rev-vdW-DF2": 0.4, "r²SCAN+rVV10": 0.49, "optB88-vdW": 0.34, "RPBE": 0.84, "range": "0.50 eV, 97% of their mean size (0.15 eV without RPBE)", "signs": "agree"}, "clean": {"rev-vdW-DF2": 0.23, "r²SCAN+rVV10": 0.16, "optB88-vdW": 0.28, "RPBE": 0.7}}, "top_above_the_products_eV": {"covered": {"r²SCAN+rVV10": 1.55, "optB88-vdW": 1.28}, "clean": {"rev-vdW-DF2": 1.54, "r²SCAN+rVV10": 1.64, "optB88-vdW": 1.62, "RPBE": 1.69}}, "reaction_energy_eV": {"covered": {"r²SCAN+rVV10": -0.75, "optB88-vdW": -0.59, "RPBE": -0.55, "signs": "agree"}, "clean": {"rev-vdW-DF2": -1.08, "r²SCAN+rVV10": -1.25, "optB88-vdW": -1.06, "RPBE": -1.09}}, "rise_of_the_top_from_the_clean_face_eV": {"rev-vdW-DF2": 0.16, "r²SCAN+rVV10": 0.33, "optB88-vdW": 0.06, "RPBE": 0.14, "range": "0.27 eV, 157% of their mean size (0.27 eV without RPBE)", "signs": "agree"}, "rates": {"about": "By transition-state theory, at kT/h over the highest in free energy of the top and the two sides, with no tunnelling, diffusion or count of equivalent paths. Where two fragments meet, a constant is per site, and is to be multiplied by both coverages. The adsorbate's atoms vibrate harmonically on a rigid slab, with imaginary modes and those under 50 cm⁻¹ raised to that, which understates the entropy of what is loosely bound. They leave out the layer's own vibrations and the entropy of its arrangements.", "°C": [200, 300, 400], "forward": {"rev-vdW-DF2_zero_point_change_to_the_top_eV": -0.05, "rev-vdW-DF2_prefactor_over_the_top_at_300_°C_per_s": "3.1e+11", "log10_rate_constant_per_s": {"rev-vdW-DF2": [4.6, 5.8, 6.6], "r²SCAN+rVV10": [3.5, 4.9, 5.9], "optB88-vdW": [4.7, 5.9, 6.7], "RPBE": [4.1, 5.4, 6.3], "range": [1.2, 1.0, 0.8], "range_without_RPBE": [1.2, 1.0, 0.8]}}, "backward": {"rev-vdW-DF2_zero_point_change_to_the_top_eV": -0.03, "rev-vdW-DF2_prefactor_over_the_top_at_300_°C_per_s": "2.0e+12", "log10_rate_constant_per_s": {"rev-vdW-DF2": [-1.2, 1.1, 2.8], "r²SCAN+rVV10": [-3.9, -1.0, 1.0], "optB88-vdW": [-1.0, 3.0], "RPBE": [-1.2, 1.2, 2.9], "range_without_RPBE": [2.9, 2.3, 2.0]}}, "from_the_gas": {"about": "Of an ideal gas that is trapped at every collision, and then either leaves or takes this step, on 15 sites a nm². It assumes a free way to where the path begins, which may be a ready hole in the layer, so the real chance may be orders of magnitude lower.", "collisions_per_site_and_s_at_10_Pa": [14000.0, 13000.0, 12000.0], "log10_chance_per_collision_if_the_way_in_is_free": {"rev-vdW-DF2": [-6.6, -5.8, -5.2], "r²SCAN+rVV10": [-7.6, -6.6, -5.9], "optB88-vdW": [-6.0, -5.3, -4.8], "RPBE": [-11.3, -9.7, -8.5], "range_without_RPBE": [1.6, 1.1]}}}, "in_rev-vdW-DF2": {"apart": {"SiH4*": "no bond to the slab", "H*": "H to 1 Mo and 1 Si", "SiH3*": "Si to 1 Si"}, "along_the_path": {"before": {"eV_against_the_top_on_the_structures_mesh": -0.64, "parting_Si1–H3_Å": 1.49, "bonded": "no bond to the slab"}, "top": {"eV_against_the_top_on_the_structures_mesh": 0.0, "parting_Si1–H3_Å": 1.67, "bonded": "Si to 1 Si; H to 1 Si"}, "after": {"eV_against_the_top_on_the_structures_mesh": -0.99, "parting_Si1–H3_Å": 3.09, "bonded": "Si to 1 Si; H to 1 Si"}}, "at_the_top": {"bonds_to_the_slab_Å": {"Si1–Si(s)": [2.74], "H3–Si(s)": [1.75]}, "own_bonds_Å": {"Si1–H2": 1.5, "Si1–H3": 1.67, "Si1–H4": 1.49, "Si1–H5": 1.51}, "bader_charge_e": -0.2, "bader_charges_e": {"Si1": 2.29, "H2": -0.62, "H3": -0.6, "H4": -0.63, "H5": -0.63}, "work_function_eV": {"the_layer_alone": 5.07, "with_it": 5.18}, "wavenumbers_cm-1": "236i 53 124 185 315 418 692 743 847 880 957 1309 2052 2094 2168", "to_the_nearest_spectators_Å": ["H3–O(l) 2.70", "Si1–O(l) 4.11", "H3–O(l) 4.32"], "structure_Å": "Si1 0.00 0.00 1.91; H2 1.12 -0.69 2.64; H3 1.05 0.40 0.67; H4 -0.27 1.33 2.53; H5 -1.16 -0.94 2.10; Si(s) -1.29 0.41 -0.47; Si(s) 2.05 1.08 -0.60; O(l) 3.32 1.81 0.30; O(l) 1.95 -3.43 0.77; O(l) 5.34 -0.11 0.65"}}, "notes": ["The two faces' tops are bound in unlike ways, so their difference includes a change of path."], "notes_on_the_results": {"doubts": ["SiH4*, with the layer, moves an atom of the slab by about 1.55 Å, so it doesn't simply lie on the face as that was cut.", "H*, with the layer, moves an atom of the slab by about 1.49 Å, so it doesn't simply lie on the face as that was cut.", "SiH3*, with the layer, moves an atom of the slab by about 1.39 Å, so it doesn't simply lie on the face as that was cut.", "The top, with the layer, moves an atom of the slab by about 1.54 Å, so it doesn't simply lie on the face as that was cut.", "The top is taken against the reactant's rearranged layer too."]}, "run_times": ["a search for a fragment's layers with the learned potential PET-MAD (105 atoms): 2,355 s on 16 vCPUs (AMD EPYC).", "anneals by molecular dynamics, and relaxations with a learned potential, and not DFT (93 atoms): 99 s on one shared H100.", "relaxations with a learned potential, and not DFT (93 atoms): 1 s on one shared H100.", "rev-vdW-DF2 relaxation of a slab in our DFT code, 5 runs (93 atoms): 51 to 193 s each on 16 vCPUs (AMD EPYC, Intel Xeon).", "rev-vdW-DF2 single point on a slab in our DFT code, with a search for lower electronic states, 5 runs (93 to 98 atoms): 22 to 355 s each on 16 vCPUs (AMD EPYC, Intel Xeon).", "a search for a fragment's poses with the learned potential PET-MAD (89 atoms): 135 s on 16 vCPUs (AMD EPYC).", "a search for a step's saddles with the learned potential PET-MAD, 2 runs (89 to 98 atoms): 824 to 1,358 s each on 16 vCPUs (AMD EPYC).", "a search for a fragment's poses among spectators with the learned potential PET-MAD (98 atoms): 523 s on 16 vCPUs (AMD EPYC).", "rev-vdW-DF2 search for a saddle and its ends in our DFT code, with the learned potential PET-MAD choosing the steps (98 atoms): 636 s on 16 vCPUs (AMD EPYC).", "r²SCAN+rVV10 single point on a slab in our DFT code, with a search for lower electronic states, 3 runs (93 to 98 atoms): 91 to 152 s each on 16 vCPUs (AMD EPYC).", "optB88-vdW single point on a slab in our DFT code, with a search for lower electronic states, 3 runs (93 to 98 atoms): 36 to 84 s each on 16 vCPUs (AMD EPYC, Intel Xeon).", "RPBE single point on a slab in our DFT code, with a search for lower electronic states, 3 runs (93 to 98 atoms): 26 to 129 s each on 16 vCPUs (AMD EPYC, Intel Xeon).", "rev-vdW-DF2 force constants of an adsorbate by finite differences in our DFT code (98 atoms): 332 s on 16 vCPUs (AMD EPYC)."]}